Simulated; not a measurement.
{"formula": "B2O3", "space_group": "Cmc2_1", "property": "infrared spectrum", "method": {"name": "r²SCAN, from the harmonic vibrations at Γ and the Born charges", "program": "dft", "known_error": "In our tests of r²SCAN on 200 measured infrared and Raman lines of 41 crystals, half of the frequencies were within 1.6% and nine in ten within 7%, soft ones worst, but no intensity was compared with a measurement."}, "notes": ["By symmetry, the optical modes are 7A2, seen in Raman spectra alone; and 7A1 + 6B1 + 7B2, seen in both Raman and infrared spectra.", "Only a few kinds of bond are examined in naming a mode's motion, so it may also stretch others.", "The lines are at their harmonic, transverse frequencies. Stability away from Γ wasn't calculated. Intensities are areas, averaged over directions and for a mole of the formula as it's written. A relative one has the largest as 100, and is null where symmetry forbids the line. Brackets give the direction of the field that is absorbed. Only the main shares of the kinetic energy are given.", "The remaining notes are on the crystal's structure and ground state.", "The measured crystal that matches it was made under high pressure, and may be only metastable at normal pressure.", "A real form can lie above another if it is made at high pressure or temperature. DFT can also misrank two forms, as r²SCAN puts rutile above anatase, and hcp Co above bcc.", "The gap in r²SCAN is typically 20 to 30% too narrow, by our tests."], "caution": "Some of these results are doubtful; see the notes after them.", "structure": {"cell": {"a": 7.809, "b": 4.617, "c": 4.132}, "sites": [["B", "8b", 0.1651, 0.1591, 0], ["O", "4a", 0, 0.2453, 0.9325], ["O", "8b", 0.2091, 0.1304, 0.3505]], "relaxed_in": "r²SCAN", "starting_structure": "a measured one from the Crystallography Open Database"}, "values": {"infrared_active_lines": 20, "strongest_line_cm-1": 835, "its_intensity_km_per_mol": 1424, "total_intensity_km_per_mol": 5661, "highest_polar_longitudinal_frequency_cm-1": 1537, "lines": [{"frequency_cm-1": 289, "symmetry": "A1 (∥ c)", "relative_intensity": 0, "raman_active": true, "kinetic_energy": "O 92%"}, {"frequency_cm-1": 299, "symmetry": "B2 (∥ b)", "relative_intensity": 0, "raman_active": true, "kinetic_energy": "O 99%"}, {"frequency_cm-1": 337, "symmetry": "A1 (∥ c)", "relative_intensity": 0, "raman_active": true, "kinetic_energy": "O 91%"}, {"frequency_cm-1": 389, "symmetry": "A2", "relative_intensity": null, "raman_active": true, "kinetic_energy": "O 81%, B 19%"}, {"frequency_cm-1": 456, "symmetry": "B2 (∥ b)", "relative_intensity": 0, "raman_active": true, "kinetic_energy": "O 97%"}, {"frequency_cm-1": 528, "symmetry": "A1 (∥ c)", "relative_intensity": 4, "raman_active": true, "kinetic_energy": "O 83%, B 17%"}, {"frequency_cm-1": 558, "symmetry": "A2", "relative_intensity": null, "raman_active": true, "kinetic_energy": "O 61%, B 39%"}, {"frequency_cm-1": 590, "symmetry": "B1 (∥ a)", "relative_intensity": 0, "raman_active": true, "kinetic_energy": "O 83%, B 17%"}, {"frequency_cm-1": 600, "symmetry": "B2 (∥ b)", "relative_intensity": 9, "raman_active": true, "kinetic_energy": "O 79%, B 21%"}, {"frequency_cm-1": 672, "symmetry": "A2", "relative_intensity": null, "raman_active": true, "kinetic_energy": "B 67%, O 33%"}, {"frequency_cm-1": 699, "symmetry": "A1 (∥ c)", "relative_intensity": 0, "raman_active": true, "kinetic_energy": "B 78%, O 22%", "motion": "stretches B–O"}, {"frequency_cm-1": 700, "symmetry": "B1 (∥ a)", "relative_intensity": 16, "raman_active": true, "kinetic_energy": "B 76%, O 24%"}, {"frequency_cm-1": 778, "symmetry": "A1 (∥ c)", "relative_intensity": 11, "raman_active": true, "kinetic_energy": "O 91%"}, {"frequency_cm-1": 804, "symmetry": "B1 (∥ a)", "relative_intensity": 1, "raman_active": true, "kinetic_energy": "O 62%, B 38%", "motion": "stretches B–O"}, {"frequency_cm-1": 816, "symmetry": "A2", "relative_intensity": null, "raman_active": true, "kinetic_energy": "O 54%, B 46%", "motion": "stretches B–O"}, {"frequency_cm-1": 835, "symmetry": "B2 (∥ b)", "relative_intensity": 100, "raman_active": true, "kinetic_energy": "B 53%, O 47%", "motion": "stretches B–O"}, {"frequency_cm-1": 859, "symmetry": "A2", "relative_intensity": null, "raman_active": true, "kinetic_energy": "O 64%, B 36%", "motion": "stretches B–O"}, {"frequency_cm-1": 861, "symmetry": "A1 (∥ c)", "relative_intensity": 96, "raman_active": true, "kinetic_energy": "B 55%, O 45%", "motion": "stretches B–O"}, {"frequency_cm-1": 881, "symmetry": "B1 (∥ a)", "relative_intensity": 33, "raman_active": true, "kinetic_energy": "O 60%, B 40%", "motion": "stretches B–O"}, {"frequency_cm-1": 924, "symmetry": "B2 (∥ b)", "relative_intensity": 0, "raman_active": true, "kinetic_energy": "O 88%"}, {"frequency_cm-1": 957, "symmetry": "A2", "relative_intensity": null, "raman_active": true, "kinetic_energy": "B 57%, O 43%", "motion": "stretches B–O"}, {"frequency_cm-1": 1001, "symmetry": "B1 (∥ a)", "relative_intensity": 38, "raman_active": true, "kinetic_energy": "B 60%, O 40%", "motion": "stretches B–O"}, {"frequency_cm-1": 1059, "symmetry": "B2 (∥ b)", "relative_intensity": 0, "raman_active": true, "kinetic_energy": "B 89%"}, {"frequency_cm-1": 1118, "symmetry": "B2 (∥ b)", "relative_intensity": 6, "raman_active": true, "kinetic_energy": "B 91%", "motion": "stretches B–O"}, {"frequency_cm-1": 1195, "symmetry": "A1 (∥ c)", "relative_intensity": 7, "raman_active": true, "kinetic_energy": "B 94%", "motion": "stretches B–O"}, {"frequency_cm-1": 1256, "symmetry": "A2", "relative_intensity": null, "raman_active": true, "kinetic_energy": "O 65%, B 35%", "motion": "stretches B–O"}, {"frequency_cm-1": 1256, "symmetry": "B1 (∥ a)", "relative_intensity": 74, "raman_active": true, "kinetic_energy": "O 63%, B 37%", "motion": "stretches B–O"}]}, "ground_state": {"method": "r²SCAN", "program": "dft", "energy_above_hull_meV_per_atom": 11, "magnetic_order": "none"}, "notes_on_the_results": {"notes": ["The second strongest line, at 861 cm⁻¹, is 96% as strong as the strongest, so a small error could make them change places.", "The Born charges, as means over directions and each element's atoms, are 2.62 for B and −1.75 for O. A line's dipole needn't follow from the mean Born charges, since their principal values run from −2.94 to −0.96 for O.", "The remaining notes are on the crystal's structure and ground state.", "The crystal lies 11 meV per atom above another structure of this formula, a measured one (COD 1510796) in space group P3_121."]}, "run_times": {"this_property": ["r²SCAN DFPT Γ-point phonons, permittivity and Born charges with their ground state (10 atoms, 120 k-points, further k-points of its own for the field's response): 11 s on 16 vCPUs (AMD EPYC)."]}}